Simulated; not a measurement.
{"formula": "Ba(BF4)2", "space_group": "R-3m", "property": "electric field gradients and quadrupole couplings", "method": {"name": "r²SCAN", "program": "dft", "known_error": "In our tests on 74 crystals, 83 quadrupole couplings of various elements lay typically 10% from the measured ones, and within 25% four times in five, though small ones can be far off."}, "notes": ["The gradients are for atoms at rest. Vzz is the tensor's principal value of largest size. A coupling is the size of eQVzz/h, for the isotope's tabulated quadrupole moment Q (Stone, IAEA, INDC(NDS)-0833, 2021). A site's number counts its element's sites in the structure's order.", "The remaining notes are on the crystal's structure and ground state.", "The gap of a halide in r²SCAN is typically 25 to 35% too narrow, by our tests."], "caution": "The crystal's structure or ground state is in some doubt; see the notes after the results.", "values": {"sites": {"Ba": {"Vzz_1e21_V_per_m2": -5.32, "asymmetry": 0.0, "isotope": "137Ba", "quadrupole_coupling_size_MHz": 30.3, "highest_NQR_line_MHz": 15.2}, "B": {"Vzz_1e21_V_per_m2": -0.163, "asymmetry": 0.0, "Vzz_axis": "along c (towards a neighbouring F)", "isotope": "11B", "quadrupole_coupling_size_MHz": 0.16, "highest_NQR_line_MHz": 0.08}, "F1": {"Vzz_1e21_V_per_m2": 15.8, "asymmetry": 0.0}, "F2": {"Vzz_1e21_V_per_m2": 13.6, "asymmetry": 0.22}}}, "structure": {"cell": {"a": 5.208, "c": 17.874}, "sites": [["Ba", "3a", 0, 0, 0], ["B", "6c", 0, 0, 0.2298], ["F", "6c", 0, 0, 0.1525], ["F", "18h", 0.1456, 0.8544, 0.2581]], "relaxed_in": "r²SCAN", "starting_structure": "a calculated one from the Alexandria database"}, "ground_state": {"method": "r²SCAN", "program": "dft", "energy_above_hull_meV_per_atom": 14, "magnetic_order": "none"}, "notes_on_the_results": {"notes": ["By Löwdin's projections, B's p orbital along the axis of Vzz holds 0.53 electrons, and the two across it 0.51 each on average. These counts move charge from anions to cations, so they compare only between sites with like neighbours, and to about 0.03 electron. In our tests an imbalance of under 0.2 electron followed the gradient poorly.", "The remaining notes are on the crystal's structure and ground state.", "The crystal's relaxation began in space group C2/m with 11 atoms in the primitive cell, and ended within 0.03 Å of the higher symmetry of space group R-3m.", "The crystal lies 14 meV per atom above another structure of this formula, a measured one (COD 2016138) in space group C2/m."]}, "run_times": {"this_property": ["r²SCAN single point with electric field gradients (11 atoms, 288 k-points): 11 s on 4 vCPUs (AMD EPYC).", "r²SCAN single point (11 atoms, 288 k-points): 15 s on 4 vCPUs (AMD EPYC).", "Together these used 1.7 vCPU-minutes."]}}